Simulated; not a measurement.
{"material": "amorphous SiO₂/largely crystalline HfO₂ with an oxide layer of 75% Al and 25% La", "family": "dipole layers between amorphous silica and largely crystalline hafnia", "design": {"dopant": "Al", "codopant": "La", "share": 25}, "added_cations_1e14_per_cm2": {"Al": 5.44, "La": 1.81}, "method": "Learned potentials made this structure. NEP89 quenched the two films, and PET-MAD relaxed them, and then, with every mass set to 25 u, melted the middle of the stack at 5000 K, held it at 3200 K for 4.5 ps, cooled it to 1400 K in 9 ps and then to 100 K, and relaxed it. r²SCAN at 500 eV (PAW, Γ point, dipole correction) then relaxed it for up to 12 steps, towards 0.12 eV/Å. Atoms tagged 0 stayed where the potentials put them, and those tagged 2 moved as one body. The undoped stacks' and crystalline oxides' values were calculated beforehand in the DFT code, with the same PAW files. A threshold shift is the vacuum step of a blank, which is the same stack with a layer of HfO₂, less this stack's.", "check_against_measurements": "This method missed its check: for six elements, differences between mean shifts were 0.32 V off, where 0.25 was allowed and predicting no change gives 0.44. That supports a large change's direction, and not its size. The other quantities are unchecked. Measured with Al alone, in other stacks: +40 mV for each 10¹⁴/cm² (Suarez-Segovia et al., IEEE Electron Device Letters), and +0.12 V for 0.56 nm of its oxide (Zheng et al., IEEE Transactions on Electron Devices, 2022).", "limits": "There is no silicon channel, gate metal or fixed charge, and the layer was put at the interface by hand. The potentials have no explicit long-range electrostatics. PET-MAD's energies favour large dipoles more than r²SCAN's do, so it probably exaggerates differences between layers. The slab's free faces can set its gap. The melt's height is fixed by an assumed volume for each oxide, which the added thickness mostly repeats.", "note": "This is one small glass. Its step scatters from glass to glass by 0.6 to 1.2 V, depending on the layer, so only the mean of many is a prediction. A state's shares are as the DFT code divides it among the atoms, and another division would give other shares.", "zero_of_the_shifts": "The blank only adds HfO₂ to HfO₂, which should shift nothing, yet its vacuum step lies 0.26 ± 0.05 V from that of the stack with no layer, for an unknown cause. So the zero of these shifts is unsure by about that much, and those from the blank were mostly more negative than the measured ones. This layer's mean shift is negative from the blank and positive from the stack with no layer, so the calculation doesn't show which way it moves a threshold.", "threshold_shift_of_all_cells_V": {"mean": -0.22, "standard_error": 0.081, "cells": 126, "mean_from_the_stack_with_no_layer": 0.052}, "r2SCAN": {"vacuum_step_hafnia_less_silica_eV": -2.132, "slab_gap_eV": 4.103, "highest_filled_state_shares": {"Si": 0.03, "O": 0.94, "Hf": 0.0, "Al": 0.01, "La": 0.03}, "lowest_empty_state_shares": {"Si": 0.0, "O": 0.4, "Hf": 0.6, "Al": 0.0, "La": 0.0}, "threshold_shift_V": 0.291, "largest_force_left_eV_per_angstrom": 0.731, "dopants": {"Al": {"effective_coordination_number": 4.24, "oxygen_bond_angstrom": 1.797, "share_of_its_oxygens_on_Si": 0.52, "share_of_its_oxygens_on_Hf": 0.52}, "La": {"effective_coordination_number": 4.5, "oxygen_bond_angstrom": 2.377, "share_of_its_oxygens_on_Si": 0.73, "share_of_its_oxygens_on_Hf": 0.27}}, "Si_O_Si_bridges": 39, "oxygens_on_one_Si": 18, "O_O_bonds": 0}, "structure_from_the_learned_potentials": {"cell_angstrom": [10.5, 10.5, 29.0], "elements": "Si O O O O Si Si O O O Si O Si O O Si Si O Si Si O O O O O O O Si O O Si O O O O O O O Si O Si Si O O Si O Si O O O O Si O O O O Si O O O Si O O Si O O Si O O Si Si Si O O O O Hf O O Hf Hf O O O O O Hf O O O O O Hf O O O Hf O O O O O O Hf O O Hf Hf Hf O O O O O Hf O O Hf Hf Hf O O Hf O O Hf O O O O Hf Hf O O Hf O Hf O Hf Hf O Hf Hf O O Al Al O O O O O La O Al Al Al O O La O O O Al", "tags": "11111010010010001101010101001101001111001001101010010010000111100101101111211121121112111212112221221111212212122111111222222121212211222212222211111111111111111111", "positions_angstrom": [[8.113, 5.441, 10.13], [9.555, 5.564, 10.843], [2.842, 2.178, 12.518], [8.393, 1.147, 10.948], [6.803, 7.055, 13.491], [1.683, 9.349, 6.026], [0.174, 8.572, 9.975], [3.358, 4.165, 8.622], [4.925, 0.256, 5.784], [9.22, 9.189, 10.437], [9.61, 0.079, 6.211], [5.833, 0.377, 8.251], [3.879, 1.635, 11.422], [0.012, 7.313, 8.903], [5.95, 8.423, 5.454], [5.747, 9.278, 8.521], [8.629, 2.519, 10.07], [0.501, 4.395, 12.654], [7.364, 8.308, 6.299], [6.02, 2.693, 13.097], [2.105, 6.207, 7.87], [8.168, 9.58, 12.849], [8.967, 1.576, 6.033], [7.258, 1.728, 13.494], [4.511, 8.769, 7.575], [5.627, 9.12, 10.143], [7.072, 8.589, 7.882], [4.584, 9.181, 5.981], [10.136, 3.04, 10.439], [8.566, 3.882, 18.038], [1.116, 0.447, 8.331], [5.361, 2.248, 11.684], [8.209, 4.13, 6.723], [3.106, 8.949, 5.303], [2.552, 0.594, 17.993], [2.381, 6.429, 12.782], [4.692, 5.439, 12.264], [3.735, 0.001, 11.452], [8.014, 2.541, 6.955], [8.266, 6.064, 8.623], [6.714, 1.047, 17.179], [0.682, 6.831, 7.498], [0.907, 7.991, 6.42], [10.486, 0.11, 12.375], [4.943, 9.392, 11.599], [1.533, 2.036, 8.316], [9.127, 10.334, 11.605], [8.243, 2.182, 8.527], [1.501, 4.885, 10.167], [2.145, 10.183, 7.338], [6.48, 2.259, 6.547], [3.148, 2.509, 14.102], [10.131, 0.107, 7.768], [10.202, 5.732, 6.842], [7.687, 3.841, 10.298], [7.892, 6.78, 6.129], [8.597, 5.654, 7.073], [3.987, 2.076, 7.356], [8.492, 9.428, 5.891], [0.93, 7.963, 11.228], [0.22, 4.463, 11.069], [3.526, 6.457, 10.15], [7.029, 6.236, 10.966], [5.31, 1.259, 6.988], [0.48, 10.253, 5.332], [3.492, 1.952, 9.936], [3.064, 2.584, 8.554], [1.094, 9.968, 9.646], [4.099, 8.085, 12.042], [2.675, 5.5, 9.189], [3.64, 6.522, 11.79], [7.972, 8.162, 13.722], [7.154, 2.726, 19.942], [5.592, 0.214, 18.034], [2.02, 9.299, 21.883], [7.384, 7.818, 19.384], [5.521, 1.487, 19.701], [0.168, 10.086, 17.135], [9.018, 9.299, 21.882], [1.883, 10.365, 16.176], [2.041, 1.821, 19.465], [3.77, 8.973, 23.696], [6.665, 0.82, 15.632], [5.406, 4.969, 18.343], [0.307, 0.213, 19.926], [2.015, 1.326, 21.682], [9.722, 6.241, 15.709], [0.054, 2.614, 19.311], [3.627, 9.235, 16.38], [5.519, 4.047, 21.882], [3.966, 2.781, 19.482], [9.02, 4.051, 21.885], [4.006, 9.404, 18.368], [2.585, 3.925, 14.519], [3.768, 1.28, 23.636], [0.268, 6.532, 23.646], [3.77, 10.412, 22.165], [6.269, 2.621, 17.499], [7.269, 6.531, 23.641], [2.02, 4.051, 21.88], [0.34, 5.387, 19.87], [1.202, 6.138, 15.211], [3.865, 0.184, 20.063], [5.672, 6.744, 19.477], [0.272, 3.721, 23.695], [7.27, 0.221, 20.138], [5.518, 7.827, 23.272], [0.268, 10.414, 22.166], [6.1, 7.284, 15.808], [7.268, 3.721, 23.697], [2.65, 5.988, 17.802], [0.268, 8.975, 23.695], [9.016, 1.327, 21.685], [9.838, 6.376, 17.681], [2.682, 7.285, 16.131], [7.559, 5.906, 15.9], [3.952, 7.922, 19.773], [0.073, 4.275, 18.126], [9.021, 6.817, 19.589], [9.018, 7.827, 23.272], [9.02, 6.578, 21.688], [3.77, 6.531, 23.644], [5.518, 2.575, 23.271], [5.516, 1.326, 21.685], [0.268, 1.281, 23.638], [2.102, 6.902, 19.585], [7.267, 8.972, 23.696], [2.447, 1.273, 14.912], [5.516, 6.574, 21.688], [2.036, 3.523, 18.191], [9.019, 2.576, 23.271], [2.018, 7.828, 23.275], [9.349, 7.485, 14.138], [7.337, 5.376, 19.98], [0.269, 5.166, 22.172], [5.52, 9.297, 21.879], [3.77, 5.165, 22.17], [7.27, 1.28, 23.642], [8.8, 1.497, 19.58], [7.269, 5.163, 22.17], [2.018, 6.578, 21.691], [2.019, 2.576, 23.267], [7.27, 10.414, 22.168], [3.769, 3.722, 23.695], [6.737, 4.156, 13.327], [6.86, 0.057, 14.039], [0.528, 9.442, 18.704], [5.414, 7.779, 17.642], [8.225, 0.955, 17.737], [0.129, 8.025, 19.709], [4.329, 6.706, 15.256], [5.691, 9.939, 12.893], [7.779, 3.432, 15.586], [3.566, 5.42, 20.09], [6.371, 5.681, 12.456], [6.946, 4.024, 18.752], [1.656, 5.146, 13.723], [2.039, 8.497, 18.196], [4.806, 2.525, 14.207], [1.754, 9.257, 12.737], [1.593, 8.708, 15.063], [7.174, 8.899, 15.003], [9.902, 4.278, 15.901], [3.614, 4.409, 18.619]]}, "structure_after_r2SCAN": {"cell_angstrom": [10.5, 10.5, 29.0], "elements": "Si O O O O Si Si O O O Si O Si O O Si Si O Si Si O O O O O O O Si O O Si O O O O O O O Si O Si Si O O Si O Si O O O O Si O O O O Si O O O Si O O Si O O Si O O Si Si Si O O O O Hf O O Hf Hf O O O O O Hf O O O O O Hf O O O Hf O O O O O O Hf O O Hf Hf Hf O O O O O Hf O O Hf Hf Hf O O Hf O O Hf O O O O Hf Hf O O Hf O Hf O Hf Hf O Hf Hf O O Al Al O O O O O La O Al Al Al O O La O O O Al", "tags": "11111010010010001101010101001101001111001001101010010010000111100101101111211121121112111212112221221111212212122111111222222121212211222212222211111111111111111111", "positions_angstrom": [[8.126, 5.458, 10.122], [9.545, 5.584, 10.892], [2.938, 2.3, 12.434], [8.468, 1.161, 10.925], [7.104, 7.003, 13.497], [1.683, 9.349, 6.026], [0.22, 8.561, 9.969], [3.358, 4.165, 8.622], [4.925, 0.256, 5.784], [9.275, 9.194, 10.419], [9.61, 0.079, 6.211], [5.833, 0.377, 8.251], [3.928, 1.638, 11.365], [0.012, 7.313, 8.903], [5.95, 8.423, 5.454], [5.747, 9.278, 8.521], [8.658, 2.543, 10.052], [0.591, 4.437, 12.649], [7.364, 8.308, 6.299], [6.099, 2.697, 12.924], [2.105, 6.207, 7.87], [8.361, 9.578, 12.84], [8.967, 1.576, 6.033], [7.296, 1.706, 13.346], [4.511, 8.769, 7.575], [5.651, 9.132, 10.146], [7.072, 8.589, 7.882], [4.584, 9.181, 5.981], [10.152, 3.083, 10.443], [9.548, 3.738, 18.364], [1.116, 0.447, 8.331], [5.421, 2.256, 11.532], [8.209, 4.13, 6.723], [3.106, 8.949, 5.303], [3.439, 0.587, 17.893], [2.461, 6.448, 12.799], [4.779, 5.487, 12.313], [3.831, 0.02, 11.557], [8.014, 2.541, 6.955], [8.266, 6.064, 8.623], [7.599, 1.134, 17.103], [0.682, 6.831, 7.498], [0.907, 7.991, 6.42], [10.611, 0.16, 12.307], [5.046, 9.4, 11.631], [1.533, 2.036, 8.316], [9.246, 10.363, 11.555], [8.243, 2.182, 8.527], [1.49, 4.916, 10.15], [2.145, 10.183, 7.338], [6.48, 2.259, 6.547], [3.299, 2.552, 14.013], [10.131, 0.107, 7.768], [10.202, 5.732, 6.842], [7.708, 3.858, 10.289], [7.892, 6.78, 6.129], [8.597, 5.654, 7.073], [3.987, 2.076, 7.356], [8.492, 9.428, 5.891], [0.965, 7.954, 11.235], [0.238, 4.5, 11.08], [3.553, 6.431, 10.165], [7.031, 6.289, 10.907], [5.31, 1.259, 6.988], [0.48, 10.253, 5.332], [3.478, 1.846, 9.886], [3.064, 2.584, 8.554], [1.129, 9.95, 9.633], [4.185, 8.094, 12.058], [2.675, 5.5, 9.189], [3.709, 6.538, 11.795], [8.224, 8.168, 13.736], [7.795, 2.844, 19.887], [6.412, 0.318, 17.921], [2.848, 9.366, 21.89], [8.077, 7.918, 19.47], [6.344, 1.446, 19.707], [0.921, 10.173, 17.189], [9.847, 9.366, 21.889], [2.582, 10.348, 16.166], [2.915, 1.73, 19.482], [4.599, 9.04, 23.703], [7.557, 0.857, 15.535], [6.164, 4.986, 18.335], [1.363, 0.174, 19.962], [2.844, 1.393, 21.689], [9.954, 6.211, 15.79], [0.992, 2.631, 19.517], [4.346, 9.128, 16.285], [6.348, 4.114, 21.889], [4.808, 2.782, 19.528], [9.848, 4.118, 21.892], [4.81, 9.429, 18.247], [2.687, 3.914, 14.514], [4.597, 1.347, 23.643], [1.097, 6.599, 23.653], [4.599, 10.478, 22.172], [7.214, 2.76, 17.289], [8.098, 6.598, 23.648], [2.849, 4.117, 21.887], [1.168, 5.451, 20.0], [1.478, 6.15, 15.294], [4.663, 0.203, 20.042], [6.402, 6.762, 19.487], [1.1, 3.788, 23.702], [8.104, 0.359, 20.154], [6.347, 7.893, 23.279], [1.097, 10.48, 22.173], [6.384, 7.282, 15.792], [8.096, 3.788, 23.704], [3.034, 5.934, 17.88], [1.097, 9.041, 23.702], [9.845, 1.394, 21.692], [10.347, 6.226, 17.765], [3.028, 7.215, 16.16], [7.864, 5.957, 15.976], [4.69, 7.992, 19.735], [1.018, 4.332, 18.382], [9.702, 6.912, 19.612], [9.847, 7.894, 23.279], [9.849, 6.645, 21.695], [4.599, 6.597, 23.651], [6.347, 2.642, 23.278], [6.345, 1.393, 21.692], [1.097, 1.347, 23.645], [2.867, 6.988, 19.612], [8.096, 9.039, 23.703], [2.762, 1.237, 14.796], [6.345, 6.641, 21.695], [2.892, 3.456, 18.221], [9.848, 2.642, 23.278], [2.847, 7.895, 23.282], [9.608, 7.565, 14.251], [8.127, 5.44, 19.924], [1.098, 5.232, 22.18], [6.349, 9.364, 21.886], [4.599, 5.231, 22.177], [8.098, 1.346, 23.649], [9.553, 1.804, 19.564], [8.098, 5.23, 22.177], [2.846, 6.645, 21.698], [2.848, 2.642, 23.274], [8.099, 10.48, 22.175], [4.598, 3.788, 23.702], [6.867, 4.141, 13.104], [7.118, 0.042, 13.984], [1.307, 9.473, 18.712], [6.136, 7.808, 17.68], [9.035, 1.008, 17.803], [0.883, 8.04, 19.656], [4.653, 6.511, 15.381], [5.869, 9.905, 12.896], [8.115, 3.38, 15.102], [4.385, 5.494, 20.067], [6.46, 5.736, 12.418], [7.776, 4.087, 18.627], [1.753, 5.156, 13.748], [2.779, 8.51, 18.122], [4.95, 2.586, 14.089], [1.837, 9.235, 12.742], [2.142, 8.718, 15.076], [7.362, 8.927, 14.96], [10.047, 4.321, 15.49], [4.429, 4.356, 18.692]]}, "run_times": ["melt and quench of 2 cells with the learned potential PET-MAD, 64 runs (164 atoms): 3,128 to 5,920 s each on 4 vCPUs (AMD EPYC).", "r²SCAN relaxation, 128 runs (164 atoms): 128 to 1,549 s each on 16 vCPUs (AMD EPYC, Intel Xeon).", "HSE06 single point, 4 runs (164 atoms): 584 to 747 s each on 16 vCPUs (Intel Xeon)."]}